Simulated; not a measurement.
{"formula": "C14H12BClN2O2", "space_group": "C2/m", "property": "refractive index and optical absorption", "method": {"name": "r²SCAN+rVV10 by independent particles, moved to HSE06's gap, without excitons, local fields, phonons or spin–orbit coupling", "program": "dft", "known_error": "In our tests on three crystals of molecules or rare-gas atoms the refractive index was 6 to 9% too high, partly because their relaxed cells are denser than the measured ones."}, "notes": ["Local fields, which are strong in a molecule or a molecular ion, would lower the index most along its bonds, and can halve the birefringence, though they hardly changed a carbonate's.", "The onsets rest on HSE06's gap, which is too narrow in such crystals, and leave out excitons, which lower a real edge and so take back much of that error, or reverse it. In our two tests, that gap lay 0.3 and 0.4 eV above the measured edge of absorption.", "Coordinates of k are in the reciprocal axes of the conventional cell.", "The remaining notes are on the crystal's structure and ground state.", "In a crystal of molecules, the gap in r²SCAN+rVV10 was typically 35 to 45% narrower than by G₀W₀ in our tests."], "caution": "The crystal's structure or ground state is in some doubt; see the notes after the results.", "values": {"refractive_index_at_long_wavelengths": 1.81, "electronic_permittivity": 3.27, "refractive_index_at_589_nm": 1.87, "refractive_index_at_589_nm_by_polarisation": {"at 30° from a": 1.51, "at 22° from c": 2.0, "along b": 2.04}, "birefringence_at_long_wavelengths": 0.464, "birefringence_at_589_nm": 0.532, "abbe_number": 19, "onset_of_direct_absorption_at_1_per_μm_eV": 3.85, "onset_above_band_gap_eV": 0.14, "onset_of_direct_absorption_at_10_per_μm_eV": 4.51, "direct_absorption_at_589_nm_per_μm": 0, "efficiency_of_an_ideal_solar_cell_0.5_μm_thick_by_direct_absorption_percent": 0.3}, "structure": {"cell": {"a": 11.872, "b": 11.516, "c": 9.467, "beta": 97.77}, "sites": [["C", "4i", 0.0767, 0, 0.2232], ["C", "4i", 0.1254, 0, 0.0941], ["C", "4i", 0.2948, 0, 0.5604], ["C", "4i", 0.3789, 0, 0.2989], ["C", "8j", 0.0534, 0.1082, 0.2826], ["C", "8j", 0.0787, 0.2081, 0.2149], ["C", "8j", 0.1265, 0.1991, 0.0873], ["C", "8j", 0.1418, 0.3946, 0.638], ["C", "8j", 0.1833, 0.3962, 0.5077], ["H", "8j", 0.0151, 0.1108, 0.3803], ["H", "8j", 0.0634, 0.2933, 0.2562], ["H", "8j", 0.1287, 0.3131, 0.6909], ["H", "8j", 0.1458, 0.2775, 0.0315], ["H", "8j", 0.1999, 0.3147, 0.4572], ["H", "8j", 0.196, 0.099, 0.8588], ["B", "4i", 0.2453, 0, 0.7061], ["O", "8j", 0.224, 0.1046, 0.7646], ["N", "8j", 0.1491, 0.0997, 0.0281], ["Cl", "4i", 0.4314, 0, 0.1357]], "relaxed_in": "r²SCAN+rVV10", "starting_structure": "a measured one from the Crystallography Open Database"}, "ground_state": {"method": "r²SCAN+rVV10", "program": "dft", "energy_above_hull_meV_per_atom": 247, "magnetic_order": "none"}, "notes_on_the_results": {"notes": ["Every transition is moved up by 0.78 eV, which makes the least direct gap 3.73 eV, as in HSE06. That is also its band gap, to within 0.02 eV.", "The transition across r²SCAN+rVV10's least direct gap, at a point near k = (0.33, 0.6, −0.25), is weak: its Kane energy 2|p|²/m is 0.01 eV, as a mean over polarisations. The first transition at that point whose mean Kane energy is 1 eV or more lies 0.95 eV higher.", "Some polarisation reaches 1 per μm at 3.73 eV, and at 4.44 eV all of them do, a spread of 0.72 eV. The first polarisation lies along b and the last at 18° from a, 90° apart. In between, the strongest absorption falls back to 0.16 per μm, at 4.05 eV.", "Up to 11 eV, the mean ε₂, smoothed by 0.1 eV, has 7 peaks, of which the lowest in energy and the most prominent are 5.5 at 4.7 eV, 4.9 at 5.6 eV, 5.1 at 6.0 eV and 1.5 at 8.3 eV.", "The remaining notes are on the crystal's structure and ground state.", "Its volume ends 8% smaller and its cell's a ends 6% shorter than in the measured structure from which it began. The calculation leaves out thermal and zero-point expansion."]}, "run_times": {"this_property": ["HSE06 single point with band energies (64 atoms, 18 k-points, bands at 6 k-points): 58 s on 32 vCPUs (Intel Xeon).", "r²SCAN+rVV10 single point with independent-particle optics (64 atoms, 32 k-points, 16-point k-mesh for the optics, 255 bands, k·p interpolation between the k-points): 42 s on 16 vCPUs (AMD EPYC).", "r²SCAN+rVV10 single point with independent-particle optics (64 atoms, 32 k-points, 1 k-point for the optics, 90 empty bands): 45 s on 16 vCPUs (Intel Xeon).", "Together these used 54 vCPU-minutes."]}}